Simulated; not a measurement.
{"formula": "CdVO3F", "space_group": "P2_1/m", "property": "Bader charges", "method": {"name": "r²SCAN, with Bader's analysis of the density", "program": "our DFT code", "known_error": "In our tests on over 100 crystals, our DFT code's and VASP's mean charges of an element differed by 0.01 e in the median, and by about 0.3 e at most, in perchlorates, where our DFT code's match a calculation with all the electrons."}, "notes": ["Sites are numbered by element in the order of the structure's list, and are given only where an element's atoms differ by 0.05 e or more.", "A Bader charge is not an oxidation state: in a salt it's usually smaller, and in an alloy it also counts how the atoms share the space.", "Our own script averages the atoms' charges, and gives any maximum of the density on a bond between two like atoms of a non-metal or metalloid to those atoms.", "The remaining notes are on the crystal's structure and ground state.", "In our tests on thirteen oxides of pentavalent V, the gap in r²SCAN was from 13% narrower than the measured one to 30% wider, and more often wider."], "structure": {"cell": {"a": 6.509, "b": 3.5, "c": 7.017, "beta": 111.53}, "sites": [["Cd", "2e", 0.1483, 0.25, 0.2226], ["V", "2e", 0.3307, 0.25, 0.7986], ["O", "2e", 0.1059, 0.25, 0.8808], ["O", "2e", 0.2024, 0.25, 0.5526], ["O", "2e", 0.5844, 0.25, 0.1351], ["F", "2e", 0.6306, 0.25, 0.7417]], "relaxed_in": "r²SCAN", "starting_structure": "a calculated one from the Open Quantum Materials Database"}, "values": {"mean_charges_e": {"Cd": 1.46, "V": 2.35, "O": -1.01, "F": -0.76}, "charges_of_unlike_sites_e": {"O1": -1.09, "O2": -0.86, "O3": -1.1}, "mean_basin_volumes_Å3": {"Cd": 14.2, "V": 6.5, "O": 13.4, "F": 13.3}}, "ground_state": {"method": "r²SCAN", "program": "our DFT code", "energy_above_hull_meV_per_atom": 22, "magnetic_order": "none"}, "notes_on_the_results": {"notes": ["The remaining notes are on the crystal's structure and ground state.", "The crystal's relaxation began in space group P-1 with 12 atoms in the primitive cell, and ended within 0.03 Å of the higher symmetry of space group P2_1/m."]}, "run_times": {"this_property": ["Our DFT code, r²SCAN single point with Bader charges (12 atoms, 270 k-points): 17 s on 16 vCPUs (Intel Xeon)."]}}